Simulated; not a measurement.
{"formula": "La2Hf2O7", "space_group": "Fd-3m", "property": "relaxed structure and ground state", "method": {"name": "PBE0", "program": "dft", "in_general": "The crystal is relaxed with density functional theory in a plane-wave PAW code, using PBE0, a hybrid functional with a quarter of exact exchange, with spin. DFT starts from a learned potential's guess (PET-MAD or PET-OMat) where that lies near the starting structure, and from the starting structure too where the guess goes far. A few collinear magnetic orders are tried wherever a moment survives, and the relaxation keeps the starting symmetry unless such an order lowers it. All this is at 0 K, for perfectly ordered crystals, without zero-point energy, spin–orbit coupling, a Hubbard U or long-range dispersion forces. Here r²SCAN relaxes each crystal first and searches its magnetic orders. PBE0 then relaxes it again on a coarser k-mesh, and its energy is corrected to the usual mesh by the change that r²SCAN shows between the two. In HSE06, where we tested it, that leaves an error of about 2 meV per atom in an insulator, and up to 20 in a metal. Where both functionals give a crystal no moments and a gap of over 0.15 eV, and r²SCAN shows that the coarser mesh displaces its structure, that is corrected in the same way."}, "structure": {"origin_choice": 2, "cell": {"a": 10.765}, "sites": [["La", "16c", 0, 0, 0], ["Hf", "16d", 0.5, 0.5, 0.5], ["O", "8a", 0.125, 0.125, 0.125], ["O", "48f", 0.4197, 0.125, 0.125]], "relaxed_in": "PBE0", "starting_structure": "a calculated one from the Materials Project", "before_relaxation": {"space_group": "Fd-3m", "origin_choice": 2, "cell": {"a": 10.739}, "sites": [["La", "16c", 0, 0, 0], ["Hf", "16d", 0.5, 0.5, 0.5], ["O", "8a", 0.125, 0.125, 0.125], ["O", "48f", 0.4205, 0.125, 0.125]]}}, "values": {"volume_Å3_per_atom": 14.18, "density_g_per_cm3": 7.95, "formation_energy_eV_per_atom": -3.712, "band_gap_eV": 6.69, "least_direct_gap_eV": 6.69, "magnetic_order": "none"}, "notes_on_the_results": {"notes": ["Relaxed La₂Hf₂O₇: space group Fd-3m, 22 atoms in the primitive cell, 14.18 Å³ per atom, 7.95 g/cm³", "Neighbours: La has 8 O (2 at 2.33 and 6 at 2.64 Å, the nearest two 180° apart). Hf has 6 O at 2.09 Å [HfO₆ octahedron, angles 83 to 97°]. O1 has 4 La at 2.33 Å. O2 has 2 Hf at 2.09 Å (131° apart) and 2 La at 2.64 Å. The shortest La–La distance is 3.81 Å, La–Hf 3.81 Å and Hf–Hf 3.81 Å.", "Formation energy: −3.712 eV per atom, from double hcp La (space group P6_3/mmc), hcp Hf (space group P6_3/mmc) and O₂ molecules.", "Magnetism: no moments.", "r²SCAN had relaxed the crystal to 14.21 Å³ per atom.", "Band gap (PBE0): 6.69 eV, direct, at Γ. On this structure r²SCAN's gap is 4.78 eV, from Γ to a point near k = (0.89, 0, 0), and its least direct gap is 4.86 eV. Here k is in the reciprocal axes of the conventional cell."]}, "run_times": {"this_calculation": ["The learned potential PET-MAD, first guess at the structure, which DFT may not use (22 atoms): 8 s on 4 vCPUs (AMD EPYC).", "r²SCAN single point, 4 runs (22 atoms): from 9 s (2×2×2 k-mesh) to 32 s (5×5×5 k-mesh) on 4 vCPUs, summing to 68 s.", "r²SCAN relaxation (22 atoms, 3×3×3 k-mesh, 5 steps): 10 s on 4 vCPUs (Intel Xeon Platinum 8488C).", "PBE0 relaxation (22 atoms, 2×2×2 k-mesh, 4 steps): 54 s on 16 vCPUs (Intel Xeon).", "r²SCAN single point with band energies, 3 runs (22 atoms, 3×3×3 k-mesh): from 9 s (bands at 6 k-points) to 20 s (bands at 21 k-points) on 4 vCPUs (Intel Xeon), summing to 45 s.", "PBE0 single point with band energies (22 atoms, 16 k-points, bands at 1 k-point): 20 s on 16 vCPUs (AMD EPYC).", "Together these used 28 vCPU-minutes."]}}